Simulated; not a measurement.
{"formula": "K9BiP4S16", "space_group": "P2_12_12", "property": "relaxed structure and formation energy", "method": {"name": "r²SCAN+rVV10", "program": "our DFT code"}, "notes": ["The values with spin–orbit coupling rest on a further run, with no atom moved. All the others leave it out. In our tests on six compounds, our DFT code and VASP differed by 0.01 eV per atom on average in the coupling's effect on the formation energy.", "The hull is built from a list of measured and predicted phases of these elements, in the same method. Most of those were relaxed by a learned potential and then loosely by DFT, which in a few left the potential's cell as it was.", "Without spin–orbit coupling, which lowers free atoms of Tl, Pb, Bi and Po, the cohesive energy is too high.", "A label such as K1 counts that element's sites, in the structure's order.", "The formation energy is relative to bcc K, rhombohedral Bi, black P (measured enthalpies usually start from red P or else from white P, which lies higher) and orthorhombic S₈.", "Our list of phases has no other structure of this formula, so none was compared.", "Without spin–orbit coupling, the gap in r²SCAN+rVV10 of a compound of Pb, Bi or Po can be far wider than the real one, as it is in PbTe and Bi₂Te₃.", "With spin–orbit coupling a gap in r²SCAN+rVV10 is usually too narrow, so it needn't be nearer the real one than the gap without."], "caution": "Some of these results are doubtful; see the notes after them.", "structure": {"cell": {"a": 8.846, "b": 18.166, "c": 9.619}, "sites": [["K", "2a", 0, 0, 0.2318], ["K", "4c", 0.0047, 0.7492, 0.7516], ["K", "4c", 0.0292, 0.7737, 0.2384], ["K", "4c", 0.1265, 0.5889, 0.5177], ["K", "4c", 0.1421, 0.4238, 0.0051], ["Bi", "2a", 0, 0, 0.7242], ["P", "4c", 0.213, 0.8775, 0.5075], ["P", "4c", 0.2256, 0.1381, 0.9796], ["S", "4c", 0.0017, 0.1048, 0.9481], ["S", "4c", 0.0203, 0.1101, 0.5159], ["S", "4c", 0.1513, 0.607, 0.1876], ["S", "4c", 0.1913, 0.5871, 0.8481], ["S", "4c", 0.2013, 0.4172, 0.6727], ["S", "4c", 0.2067, 0.444, 0.3345], ["S", "4c", 0.2268, 0.2491, 1.0068], ["S", "4c", 0.2283, 0.2705, 0.4725]], "relaxed_in": "r²SCAN+rVV10", "before_relaxation": {"source": "a measured one from the Crystallography Open Database", "space_group": "P2_12_12", "cell": {"a": 8.926, "b": 18.306, "c": 9.71}, "sites": [["K", "2a", 0, 0, 0.2338], ["K", "4c", 0.0018, 0.75, 0.7514], ["K", "4c", 0.0182, 0.7692, 0.2405], ["K", "4c", 0.1279, 0.5877, 0.5159], ["K", "4c", 0.1449, 0.4234, 0.0015], ["Bi", "2a", 0, 0, 0.7262], ["P", "4c", 0.2086, 0.8769, 0.5085], ["P", "4c", 0.2264, 0.1359, 0.9796], ["S", "4c", 0.0053, 0.1041, 0.9481], ["S", "4c", 0.0209, 0.1084, 0.5175], ["S", "4c", 0.1538, 0.6013, 0.1841], ["S", "4c", 0.193, 0.5873, 0.8475], ["S", "4c", 0.2038, 0.4173, 0.668], ["S", "4c", 0.2107, 0.4397, 0.3328], ["S", "4c", 0.2327, 0.2456, 0.9996], ["S", "4c", 0.2391, 0.2706, 0.4754]]}}, "values": {"formation_energy_eV_per_atom": -1.055, "energy_above_hull_meV_per_atom": 0, "cohesive_energy_eV_per_atom": 3.53, "band_gap_eV": 2.33, "gap_is_direct": true, "least_direct_gap_eV": 2.33, "density_g_per_cm3": 2.57, "volume_Å3_per_atom": 25.76, "magnetic_order": "none", "formation_energy_with_spin_orbit_eV_per_atom": -1.044, "band_gap_with_spin_orbit_eV": 1.8, "least_direct_gap_with_spin_orbit_eV": 1.8, "dimensions_of_bonding": 3, "is_polar": false, "nearest_neighbours_Å": {"P–S": 2.02, "Bi–S": 2.84, "K–S": 3.16}, "neighbours": {"K1": "8 S at 3.18 to 3.39 Å", "K2 and K3": "8 S at 3.20 to 3.63 Å [1 more S at 4.00 to 4.12 Å]", "K4": "8 S at 3.16 to 3.54 Å [1 more S at 4.07 Å]", "K5": "8 S (7 at 3.18 to 3.36 and 1 at 3.76 Å) and 1 K at 3.74 Å", "Bi": "6 S (4 at 2.84 and 2 at 2.87 Å) [BiS₆ octahedron, angles 70 to 112°]", "P1 and P2": "4 S at 2.02 to 2.09 Å", "S1 and S2": "1 P at 2.08 to 2.09 Å, 1 Bi at 2.84 to 2.87 Å and 4 K at 3.16 to 3.57 Å", "S3": "1 P at 2.02 Å and 4 K (3 at 3.18 to 3.25 and 1 at 3.76 Å)", "S4, S7 and S8": "1 P at 2.02 to 2.04 Å and 5 K at 3.20 to 3.54 Å", "S5": "1 P at 2.02 Å and 6 K at 3.18 to 3.63 Å", "S6": "1 P at 2.07 Å, 1 Bi at 2.84 Å (P–S–Bi 92°) and 3 K (1 at 3.24, 1 at 3.25 and 1 at 3.49 Å)"}, "shortest_distances_of_other_pairs_Å": {"K–P": 3.59}, "lowest_mixture_of_other_formulas": [{"formula": "K3PS4", "space_group": "Pnma", "share_of_atoms": 0.533, "formation_energy_eV_per_atom": -1.195, "structure_is_from": "the Materials Project"}, {"formula": "K3BiP2S8", "space_group": "P2_12_12_1", "share_of_atoms": 0.467, "formation_energy_eV_per_atom": -0.885, "structure_is_from": "the Materials Project"}], "energy_above_that_mixture_meV_per_atom": -5}, "measured": ["Measured at an unlisted temperature: a = 8.926 Å, b = 18.306 Å and c = 9.710 Å (Gave et al., Inorganic Chemistry, 2007; COD 4339178). The relaxed volume is 2.6% smaller. In the measured cell, the relaxed fractional coordinates put every atom within 0.13 Å of its measured place.", "Measured: volume 26.44 Å³/atom (273 K, diffraction)."], "notes_on_the_results": {"notes": ["DFT reaches this structure both by itself and after a learned potential has taken the relaxation's first steps. No distortion of lower symmetry was looked for, except any that an order of spins or orbitals brings, so the crystal may be unstable against one.", "Through its 6 S, Bi shares edges with 2 P, and corners with 2 P. Through its 4 S, P1 shares an edge with 1 Bi. Through its 4 S, P2 shares a corner with 1 Bi. That count leaves out K.", "The relaxed crystal is itself among the listed phases, one from the Materials Project, and the Materials Project or the COD lists a sample in its space group.", "No moments survive from a start with parallel spins.", "The band gap is direct, at Γ. The conduction bands are as low at the zone-boundary point k = (0, 0, 0.5), to within 0.01 eV. Here k is in the reciprocal axes of the conventional cell.", "Its band edges weren't searched for again with spin–orbit coupling, so its gap with that may be too wide."], "on_the_method": {"known_error": "On compounds with a large volume per atom in our tests, it missed measured formation enthalpies by 0.06 eV per atom and volumes by 1.7% on average. Its competing phases and elements may have used any of our builds. Put on one zero, their energies agreed within 0.13 meV per atom in nine of ten, but about one magnetic run in fifty ended in another state."}}, "run_times": {"relaxation_and_ground_state": ["The learned potential PET-MAD, first guess at the structure, which DFT may not use (60 atoms): 19 s on 4 vCPUs (AMD EPYC).", "Our DFT code, r²SCAN+rVV10 single point, 3 runs (60 atoms): from 24 s (8 k-points, spin-polarised) to 38 s (24 k-points) on 16 vCPUs (AMD EPYC), summing to 89 s.", "Our DFT code, r²SCAN+rVV10 single point (60 atoms, 4 k-points): 30 s on 4 vCPUs (AMD EPYC).", "Our DFT code, r²SCAN+rVV10 relaxation, 2 runs (60 atoms, 7 steps): 27 s (4 k-points) and 36 s (8 k-points) on 16 vCPUs (AMD EPYC).", "Our DFT code, r²SCAN+rVV10 single point with band energies, 2 runs (60 atoms, 8 k-points): 48 s (bands at 21 k-points) and 53 s (bands at 28 k-points) on 16 vCPUs (AMD EPYC).", "Our DFT code, r²SCAN+rVV10+SOC single point with band energies (60 atoms, 4 k-points, bands at 13 k-points): 2.1 min on 16 vCPUs (AMD EPYC).", "Together these used 1.8 vCPU-hours."]}}